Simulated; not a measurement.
{"subject": "Diffusion of Sb along the coincidence interface of Cu(111) with Ti-terminated TiN(111)", "series": ["Solutes and the host's own atoms diffusing along the coincidence interface of Cu(111) with Ti-terminated TiN(111), in which the moving element changes", "Diffusion of Sb along interfaces of Cu (fcc), in which the liner or cap changes"], "method": "Plane-wave PAW r²SCAN, at a cutoff of 510 eV, with no spin–orbit coupling, zero-point energy, tunnelling or entropy. The periodic cell has 147 sites and one defect, 8.8 Å from its images. Its size is fixed, as are the atoms at its second interface, 14.7 Å away through the Cu and 9.6 Å on the other side. The perfect crystal's cell has 108 sites, and meshes that are about as dense. A learned potential proposed the defect's forms and the hops between them, some of several atoms at once, from 4.5 Å into the Cu, where heights are negative, to 1.0 Å beyond the interface. The guest wasn't tried on the sites of the TiN or inside that, where it may lie lower. An optimiser of ours then relaxed on r²SCAN's forces the forms that might be lowest, and the forms and saddles of the lowest routes, aiming at 0.03 eV/Å, on 6 k-points and with a Gaussian smearing of 0.25 eV. Those runs had no spin. It passed by those of the host's hops that the potential, corrected by the case's DFT results, put about 0.3 eV or more under their route's top. Hops in which atoms pass from site to site in a ring round the cell were left out. Each relaxed hop was traced from end to end, in steps that move no atom by more than about 1 Å, so a short one may have no points but its ends and its top. No frequencies were calculated. Each energy is a single point on 35 k-points, with a search for lower electronic states, extrapolated from a smearing of 0.15 eV. There the program solves a few k-points and interpolates to the rest, and the search's trials take a coarser mesh. The other methods are such single points on r²SCAN's deciding structures, on 35 k-points, scaled to their own volume of Cu: PBEsol (480 eV, lengths × 0.9964) and RPBE (480 eV, lengths × 1.0269). Lengths, charges and moments are r²SCAN's. A route is a chain of hops that carries Sb on without end, at least partly along the named direction, and its migration barrier is its highest point over that defect's lowest form. A guest and its vacancy or extra atom travel together, within about half the cell's width, so routes on which they part are left out. Each activation energy counts from the lowest state in its own cell, so where the interface binds the mover it can have a higher one than the crystal and still carry more. An activation energy adds the cost of forming that defect from the lowest state of Sb in the same cell, with the host's atoms taken from or given to the perfect crystal.", "known_errors": "In random cases without a gap, a second search, twice as hard and on another potential, changed the easiest direction's value by 0.03 eV on average (2% of the mean value), and by over 0.1 eV in 4 of 32, and the other direction's by 0.02 eV on average (1% of the mean value), and by over 0.1 eV in 3 of 32. In tests, mostly of metals' grain boundaries, a new search in a cell of about twice the area changed the easiest direction's value by 0.15 eV on average (8% of the mean value), and by over 0.1 eV in 7 of 12, and the other direction's by 0.13 eV on average (6% of the mean value), and by over 0.1 eV in 3 of 11. One ordered boundary or interface at 0 K isn't a real one, which is more disordered and has many routes.", "lab_check": "This sort missed its lab check, of activation energies along wires' interfaces. Differences between liners or caps were off by 0.39 eV, or 128% of their measured size. Real liners and caps are often amorphous, and ours are crystals.", "clean_interface": {"method": "r²SCAN", "surface_cells_of_wire_and_partner": [4, 3], "angle_between_their_shortest_lattice_vectors_deg": 30.0, "wire_strain_percent": 0, "partner_principal_strains_percent": [-2.4, -2.4], "wire_thickness_A": 14.7, "partner_thickness_A": 9.6, "wire_atoms_in_a_full_layer": 12, "wire_atoms_added_at_the_interface": 0, "wires_outer_layers": [{"atoms": 12, "spacing_from_the_partners_first_layer_A": 2.27}], "pairs_across_the_interface": {"Cu-N": {"shortest_A": 3.52}, "Cu-Ti": {"shortest_A": 2.5, "within_3.5_A": {"pairs_per_nm2": 54.2, "mean_A": 2.87}}}, "work_of_separation_J_m2": 3.65, "work_of_parting_one_layer_within_the_wire_J_m2": 3.0, "found_by": "learned potentials' searches over translations and the number of the wire's atoms, with the lowest forms relaxed in r²SCAN. The orientation and termination were chosen, and the interface was kept sharp."}, "doubts": ["Some of these results are doubtful; see the notes after them."], "in_the_perfect_crystal": [{"defect": "Sb on a site", "searched": {"PET-MAD": {"starts": 5, "forms": 1}, "r²SCAN": {"forms": 1}}, "forms": [{"form": "A", "Sb": {"neighbours_A": {"Cu": [2.62, 2.62, 2.62, 2.62, 2.62, 2.62, 2.62, 2.62, 2.62, 2.62, 2.62, 2.62]}, "next_atom_beyond_those_A": 3.6, "Voronoi_volume_A3": 12.7, "from_the_nearest_Cu_site_A": 0.0, "Bader_charge_e": 0.08}, "over_the_lowest_form_eV": {"r²SCAN": 0.0}}], "lowest_form_over_the_lowest_state_of_Sb_here_eV": {"r²SCAN": 0.0, "PBEsol": 0.0, "RPBE": 0.0}}, {"defect": "Sb in place of Cu, with one Cu vacancy", "searched": {"PET-MAD": {"starts": 20, "forms": 5, "paths": 9}, "r²SCAN": {"forms": 2, "paths": 2, "further_tops_looked_at": 1}}, "forms": [{"form": "A", "Sb": {"neighbours_A": {"Cu": [2.56, 2.56, 2.56, 2.56, 2.61, 2.61, 2.68, 2.68, 2.69, 2.69, 2.72]}, "next_atom_beyond_those_A": 3.44, "Voronoi_volume_A3": 14.0, "from_the_nearest_Cu_site_A": 0.18, "Bader_charge_e": 0.09}, "emptiest_Cu_site_before_it_was_emptied": {"neighbours_A": {"Cu": [2.53, 2.53, 2.53, 2.53, 2.53, 2.53, 2.53, 2.53, 2.53, 2.53, 2.53, 2.53]}, "next_atom_beyond_those_A": 3.58, "Voronoi_volume_A3": 11.4}, "nearest_atom_to_that_site_now_A": 2.34, "Sb_to_that_A": 2.34, "over_the_lowest_form_eV": {"r²SCAN": 0.0}}, {"form": "B", "Sb": {"neighbours_A": {"Cu": [2.61, 2.62, 2.62, 2.62, 2.62, 2.62, 2.62, 2.63, 2.63, 2.63, 2.63, 2.63]}, "next_atom_beyond_those_A": 3.58, "Voronoi_volume_A3": 12.8, "from_the_nearest_Cu_site_A": 0.02, "Bader_charge_e": 0.09}, "emptiest_Cu_site_before_it_was_emptied": {"neighbours_A": {"Cu": [2.53, 2.53, 2.53, 2.53, 2.53, 2.53, 2.53, 2.53, 2.53, 2.53, 2.53, 2.53]}, "next_atom_beyond_those_A": 3.58, "Voronoi_volume_A3": 11.4}, "nearest_atom_to_that_site_now_A": 2.43, "Sb_to_that_A": 4.36, "over_the_lowest_form_eV": {"r²SCAN": 0.42}}], "lowest_form_over_the_lowest_state_of_Sb_here_eV": {"r²SCAN": 0.73, "PBEsol": 0.84, "RPBE": 0.66}, "main_hops": [{"hop": 1, "between_forms": ["A", "A"], "atoms_that_move_A": [["Sb", 2.16]], "Sb_at_the_top": {"neighbours_A": {"Cu": [2.45, 2.45, 2.45, 2.45, 2.8, 2.8, 2.8, 2.8]}, "next_atom_beyond_those_A": 3.33, "Voronoi_volume_A3": 15.6, "Bader_charge_e": 0.16}, "top_over_its_two_ends_eV": {"r²SCAN": [0.56, 0.56]}, "top_over_the_lowest_form_eV": {"r²SCAN": 0.56}}, {"hop": 2, "between_forms": ["A", "B"], "atoms_that_move_A": [["Cu", 2.42]], "Cu_at_the_top": {"neighbours_A": {"Cu": [2.33, 2.34, 2.35, 2.36]}, "next_atom_beyond_those_A": 2.7, "Voronoi_volume_A3": 14.5, "Bader_charge_e": 0.08}, "top_over_its_two_ends_eV": {"r²SCAN": [0.89, 0.48]}, "top_over_the_lowest_form_eV": {"r²SCAN": 0.89}}], "lowest_route_in_any_direction": {"hops_in_a_repeat": 7, "repeat_A": 2.53, "highest_hop": 2, "migration_barrier_eV": {"r²SCAN": 0.89, "PBEsol": 0.89, "RPBE": 0.76}}}, {"defect": "Sb as an interstitial, or on a site beside an interstitial Cu atom", "not_calculated": "The learned potential put this defect's forms, and any routes that it found, over 1 eV above another's."}], "at_the_interface": [{"defect": "Sb on a site", "searched": {"PET-MAD": {"starts": 20, "forms": 4}, "r²SCAN": {"forms": 2}}, "forms": [{"form": "A", "Sb": {"height_A": -1.11, "neighbours_A": {"Cu": [2.51, 2.51, 2.52, 2.67, 2.67, 2.67, 2.71, 2.71, 2.71], "Ti": [2.82, 2.83, 2.83]}, "next_atom_beyond_those_A": 3.64, "Voronoi_volume_A3": 13.5, "from_the_nearest_Cu_site_A": 0.04}, "over_the_lowest_form_eV": {"r²SCAN": 0.0}}, {"form": "B", "Sb": {"height_A": -1.13, "neighbours_A": {"Cu": [2.48, 2.57, 2.63, 2.63, 2.65, 2.66, 2.67, 2.72, 2.72], "Ti": [2.64, 3.01, 3.02]}, "next_atom_beyond_those_A": 3.48, "Voronoi_volume_A3": 13.8, "from_the_nearest_Cu_site_A": 0.19}, "over_the_lowest_form_eV": {"r²SCAN": 0.08}}], "lowest_form_over_the_lowest_state_of_Sb_here_eV": {"r²SCAN": 0.0, "PBEsol": 0.0, "RPBE": 0.0}}, {"defect": "Sb in place of Cu, with one Cu vacancy", "searched": {"PET-MAD": {"starts": 96, "forms": 69, "paths": 214}, "r²SCAN": {"forms": 12, "paths": 11, "further_tops_looked_at": 9}}, "forms": [{"form": "A", "Sb": {"height_A": -1.09, "neighbours_A": {"Cu": [2.57, 2.59, 2.59, 2.59, 2.6, 2.66, 2.8, 2.91], "Ti": [2.73, 2.75, 3.11]}, "next_atom_beyond_those_A": 3.39, "Voronoi_volume_A3": 15.2, "from_the_nearest_Cu_site_A": 0.52, "Bader_charge_e": -0.45}, "emptiest_Cu_site_before_it_was_emptied": {"height_A": -1.16, "neighbours_A": {"Cu": [2.4, 2.49, 2.53, 2.53, 2.54, 2.54, 2.54, 2.59, 2.66], "Ti": [2.5]}, "next_atom_beyond_those_A": 3.12, "Voronoi_volume_A3": 12.5}, "nearest_atom_to_that_site_now_A": 1.88, "Sb_to_that_A": 1.88, "over_the_lowest_form_eV": {"r²SCAN": 0.0}}, {"form": "B", "Sb": {"height_A": -1.1, "neighbours_A": {"Cu": [2.55, 2.57, 2.59, 2.59, 2.59, 2.71, 2.85, 2.92], "Ti": [2.66, 2.82]}, "next_atom_beyond_those_A": 3.28, "Voronoi_volume_A3": 15.2, "from_the_nearest_Cu_site_A": 0.59, "Bader_charge_e": -0.43}, "emptiest_Cu_site_before_it_was_emptied": {"height_A": -1.16, "neighbours_A": {"Cu": [2.4, 2.49, 2.53, 2.53, 2.54, 2.54, 2.54, 2.59, 2.66], "Ti": [2.5]}, "next_atom_beyond_those_A": 3.12, "Voronoi_volume_A3": 12.5}, "nearest_atom_to_that_site_now_A": 2.05, "Sb_to_that_A": 2.19, "over_the_lowest_form_eV": {"r²SCAN": 0.11}}, {"form": "C", "Sb": {"height_A": -1.1, "neighbours_A": {"Cu": [2.54, 2.57, 2.57, 2.6, 2.68, 2.71, 2.73, 2.9], "Ti": [2.66, 2.82]}, "next_atom_beyond_those_A": 3.25, "Voronoi_volume_A3": 15.2, "from_the_nearest_Cu_site_A": 0.53, "Bader_charge_e": -0.42}, "emptiest_Cu_site_before_it_was_emptied": {"height_A": -1.16, "neighbours_A": {"Cu": [2.4, 2.49, 2.53, 2.53, 2.54, 2.54, 2.54, 2.59, 2.66], "Ti": [2.5]}, "next_atom_beyond_those_A": 3.12, "Voronoi_volume_A3": 12.5}, "nearest_atom_to_that_site_now_A": 2.06, "Sb_to_that_A": 2.26, "over_the_lowest_form_eV": {"r²SCAN": 0.12}}, {"form": "D", "Sb": {"height_A": -1.13, "neighbours_A": {"Cu": [2.52, 2.55, 2.61, 2.64, 2.65, 2.68, 2.71, 2.75], "Ti": [2.66, 2.87]}, "next_atom_beyond_those_A": 3.17, "Voronoi_volume_A3": 14.8, "from_the_nearest_Cu_site_A": 0.43, "Bader_charge_e": -0.4}, "emptiest_Cu_site_before_it_was_emptied": {"height_A": -1.16, "neighbours_A": {"Cu": [2.4, 2.49, 2.53, 2.53, 2.54, 2.54, 2.54, 2.59, 2.66], "Ti": [2.5]}, "next_atom_beyond_those_A": 3.12, "Voronoi_volume_A3": 12.5}, "nearest_atom_to_that_site_now_A": 1.9, "Sb_to_that_A": 2.83, "over_the_lowest_form_eV": {"r²SCAN": 0.3}}, {"form": "E", "Sb": {"height_A": -1.14, "neighbours_A": {"Cu": [2.51, 2.56, 2.6, 2.64, 2.65, 2.68, 2.7, 2.76], "Ti": [2.66, 2.88, 3.14]}, "next_atom_beyond_those_A": 3.46, "Voronoi_volume_A3": 14.8, "from_the_nearest_Cu_site_A": 0.39, "Bader_charge_e": -0.39}, "emptiest_Cu_site_before_it_was_emptied": {"height_A": -1.16, "neighbours_A": {"Cu": [2.4, 2.49, 2.53, 2.53, 2.54, 2.54, 2.54, 2.59, 2.66], "Ti": [2.5]}, "next_atom_beyond_those_A": 3.12, "Voronoi_volume_A3": 12.5}, "nearest_atom_to_that_site_now_A": 1.9, "Sb_to_that_A": 2.78, "over_the_lowest_form_eV": {"r²SCAN": 0.33}}, {"form": "F", "Sb": {"height_A": -1.16, "neighbours_A": {"Cu": [2.53, 2.54, 2.59, 2.63, 2.68, 2.69, 2.73, 2.81, 2.91], "Ti": [2.58, 3.15, 3.16]}, "next_atom_beyond_those_A": 3.37, "Voronoi_volume_A3": 14.3, "from_the_nearest_Cu_site_A": 0.06, "Bader_charge_e": -0.28}, "emptiest_Cu_site_before_it_was_emptied": {"height_A": -1.16, "neighbours_A": {"Cu": [2.4, 2.49, 2.53, 2.53, 2.54, 2.54, 2.54, 2.59, 2.66], "Ti": [2.5]}, "next_atom_beyond_those_A": 3.12, "Voronoi_volume_A3": 12.5}, "nearest_atom_to_that_site_now_A": 1.92, "Sb_to_that_A": 5.01, "over_the_lowest_form_eV": {"r²SCAN": 0.73}}], "main_hops": [{"hop": 1, "between_forms": ["C", "D"], "atoms_that_move_A": [["Sb", 2.61], ["Cu", 1.0], ["Cu", 0.91], ["Cu", 0.89], ["Cu", 0.84], ["Cu", 0.84], ["Cu", 0.83], ["Cu", 0.81], ["Cu", 0.81]], "Sb_at_the_top": {"height_A": -1.08, "neighbours_A": {"Cu": [2.44, 2.57, 2.57, 2.88, 2.94, 2.98], "Ti": [2.71, 2.78, 2.97]}, "next_atom_beyond_those_A": 3.19, "Voronoi_volume_A3": 16.6, "Bader_charge_e": -0.45}, "top_over_its_two_ends_eV": {"r²SCAN": [0.43, 0.25]}, "top_over_the_lowest_form_eV": {"r²SCAN": 0.55}}, {"hop": 2, "between_forms": ["one that isn't listed", "E"], "atoms_that_move_A": [["Cu", 1.95]], "Cu_at_the_top": {"height_A": -1.04, "neighbours_A": {"Cu": [2.37, 2.39, 2.41, 2.54, 2.79, 2.98], "Ti": [2.5, 2.81]}, "next_atom_beyond_those_A": 3.02, "Voronoi_volume_A3": 14.6, "Bader_charge_e": -0.39}, "top_over_the_lowest_form_eV": {"r²SCAN": 0.77}}, {"hop": 3, "between_forms": ["one that isn't listed", "D"], "atoms_that_move_A": [["Cu", 2.15]], "Cu_at_the_top": {"height_A": -1.09, "neighbours_A": {"Cu": [2.34, 2.37, 2.42, 2.6], "Ti": [2.57, 2.71]}, "next_atom_beyond_those_A": 2.95, "Voronoi_volume_A3": 14.9, "Bader_charge_e": -0.37}, "top_over_the_lowest_form_eV": {"r²SCAN": 0.79}}, {"hop": 4, "between_forms": ["C", "F"], "atoms_that_move_A": [["Cu", 2.36]], "Cu_at_the_top": {"height_A": -1.08, "neighbours_A": {"Cu": [2.28, 2.37, 2.41, 2.64, 2.76], "Ti": [2.56, 2.74]}, "next_atom_beyond_those_A": 3.0, "Voronoi_volume_A3": 15.0, "Bader_charge_e": -0.4}, "top_over_its_two_ends_eV": {"r²SCAN": [0.69, 0.08]}, "top_over_the_lowest_form_eV": {"r²SCAN": 0.81}}, {"hop": 5, "between_forms": ["F", "E"], "atoms_that_move_A": [["Cu", 1.8], ["Cu", 1.65]], "Cu_at_the_top": {"height_A": -1.05, "neighbours_A": {"Cu": [2.34, 2.35, 2.42, 2.43, 2.44, 2.63, 2.88], "Ti": [2.6, 2.73]}, "next_atom_beyond_those_A": 3.16, "Voronoi_volume_A3": 13.3, "Bader_charge_e": -0.35}, "top_over_its_two_ends_eV": {"r²SCAN": [0.1, 0.51]}, "top_over_the_lowest_form_eV": {"r²SCAN": 0.83}}], "lowest_route_along_[-101]": {"hops_in_a_repeat": 13, "repeat_A": {"[-101]": 2.53, "[1-21]": 4.38}, "highest_hop": 5, "migration_barrier_eV": {"r²SCAN": 0.83, "PBEsol": 0.81, "RPBE": 0.65}}, "lowest_route_along_[1-21]": {"hops_in_a_repeat": 13, "repeat_A": {"[-101]": 2.53, "[1-21]": 4.38}, "highest_hop": 5, "migration_barrier_eV": {"r²SCAN": 0.83, "PBEsol": 0.81, "RPBE": 0.65}}}, {"defect": "Sb as an interstitial, or on a site beside an interstitial Cu atom", "not_calculated": "The learned potential put this defect's forms, and any routes that it found, over 1 eV above another's."}], "result": {"in the perfect crystal": {"carried_in_r²SCAN_by": "Sb in place of Cu, with one Cu vacancy", "activation_energy_eV": {"r²SCAN": 1.63, "PBEsol": 1.73, "RPBE": 1.42}}, "along [-101]": {"carried_in_r²SCAN_by": "Sb in place of Cu, with one Cu vacancy", "activation_energy_eV": {"r²SCAN": 1.1, "PBEsol": 1.21, "RPBE": 1.0}}, "along [1-21]": {"carried_in_r²SCAN_by": "Sb in place of Cu, with one Cu vacancy", "activation_energy_eV": {"r²SCAN": 1.1, "PBEsol": 1.21, "RPBE": 1.0}}, "segregation_energy_eV_negative_if_bound": {"r²SCAN": -0.53, "PBEsol": -0.55, "RPBE": -0.56}, "easiest_top_over_the_lowest_state_in_the_perfect_crystal_eV": {"r²SCAN": 0.57, "PBEsol": 0.66, "RPBE": 0.44}, "easiest_direction_less_the_perfect_crystal_eV": {"r²SCAN": -0.53, "PBEsol": -0.52, "RPBE": -0.42}, "agreement": "The methods agree on the sign. In r²SCAN, PBEsol and RPBE the activation energy is lower along the interface. They span 0.11 eV, or 21% of the largest.", "with_the_segregation_energy_counted": {"about": "That difference plus the segregation energy is the change in the activation energy of the flux of Sb, while it's dilute and in equilibrium with the perfect crystal. A strongly bound one soon fills its sites, and then gains less.", "easiest_direction_less_the_perfect_crystal_eV": {"r²SCAN": -1.06, "PBEsol": -1.07, "RPBE": -0.98}, "agreement": "The methods agree on the sign. In r²SCAN, PBEsol and RPBE that flux has a lower activation energy along the interface. They span 0.09 eV, or 8% of the largest."}, "log10_rates": {"about": "The common logarithm of (kT/h) exp(−E/kT), per second, with that activation energy as E. The prefactor is assumed, and entropies and correlation are left out, so it may be off by a few powers of ten.", "at_100_C": {"easiest direction": {"r²SCAN": -2.0, "PBEsol": -3.5, "RPBE": -0.6, "spread": 2.9}, "perfect crystal": {"r²SCAN": -9.1, "PBEsol": -10.5, "RPBE": -6.3, "spread": 4.2}}, "at_400_C": {"easiest direction": {"r²SCAN": 4.9, "PBEsol": 4.1, "RPBE": 5.7, "spread": 1.6}, "perfect crystal": {"r²SCAN": 0.9, "PBEsol": 0.2, "RPBE": 2.5, "spread": 2.3}}}}, "structures": {"of": "Sb in place of Cu, with one Cu vacancy, at the interface, relaxed in r²SCAN", "cell_A": [[7.5849, 4.3791, 0.0], [-7.5849, 4.3791, 0.0], [0.0, 0.0, 24.2582]], "interface_at_z_A": 12.13, "symbols": "N N N Ti Ti Ti N N N Ti Ti Ti N N N Ti Ti Ti Cu Cu Cu Cu Cu Cu Cu Cu Cu Cu Cu Cu Ti Ti Ti N N N Ti Ti Ti N N N Ti Ti Ti Ti Ti Ti N N N Ti Ti Ti N N N Ti Ti Ti Ti Ti Ti N N N Ti Ti Ti N N N Ti Ti Ti Cu Cu Cu Cu Cu Cu Cu Cu Cu Cu Cu Cu Cu Cu Cu Cu Cu Cu Cu Cu Cu Cu Cu Cu Cu Cu Cu Cu Cu Cu Cu Cu Cu Cu Cu Cu Cu Cu Cu Cu Cu Cu Cu Cu Cu Cu Cu Cu Cu Cu Cu Cu Cu Cu Cu Cu Cu Cu Cu Cu Cu Cu Cu Cu Cu Cu Cu Cu Cu Cu Sb", "lowest_form_A": [[-1.7, 2.94, 19.38], [0.83, 1.48, 19.42], [3.36, 0.02, 19.42], [2.54, 1.51, 20.56], [-2.52, 4.37, 20.56], [-0.04, 2.94, 20.56], [-4.22, 7.32, 19.38], [-1.7, 5.86, 19.42], [0.83, 4.4, 19.42], [0.01, 5.89, 20.56], [-5.05, 8.75, 20.56], [-2.57, 7.32, 20.56], [0.83, 7.32, 19.38], [3.36, 5.86, 19.42], [5.89, 4.4, 19.42], [5.06, 5.89, 20.56], [0.01, 8.75, 20.56], [2.49, 7.32, 20.56], [0.97, 2.94, 22.84], [2.03, 0.63, 22.84], [4.56, 0.86, 22.84], [-1.7, 2.94, 22.77], [-1.56, 7.32, 22.84], [-0.5, 5.01, 22.84], [2.03, 5.24, 22.84], [-4.22, 7.32, 22.77], [3.5, 7.32, 22.84], [4.56, 5.01, 22.84], [7.08, 5.24, 22.84], [0.83, 7.32, 22.77], [2.52, 1.51, 13.27], [-2.52, 4.38, 13.26], [-0.01, 2.98, 13.34], [-0.86, 1.49, 14.42], [1.65, 0.05, 14.41], [1.68, 2.95, 14.45], [3.36, 0.03, 15.64], [-1.7, 2.96, 15.67], [0.82, 1.48, 15.64], [-0.01, 0.03, 16.91], [-0.01, 2.95, 16.92], [2.52, 1.49, 16.92], [1.67, 2.94, 18.19], [-0.85, 1.48, 18.19], [1.68, 0.03, 18.18], [-0.01, 5.92, 13.27], [-5.05, 8.75, 13.26], [-2.56, 7.34, 13.27], [-3.38, 5.86, 14.41], [-0.86, 4.43, 14.44], [-0.86, 7.36, 14.41], [0.83, 4.42, 15.65], [-4.23, 7.33, 15.66], [-1.7, 5.87, 15.64], [-2.54, 4.41, 16.92], [-2.54, 7.33, 16.92], [-0.01, 5.87, 16.91], [-0.86, 7.32, 18.18], [-3.38, 5.86, 18.19], [-0.85, 4.41, 18.19], [5.02, 5.89, 13.33], [-0.01, 8.8, 13.13], [2.48, 7.35, 13.27], [1.67, 5.87, 14.41], [4.2, 4.4, 14.44], [4.18, 7.34, 14.44], [5.9, 4.41, 15.64], [0.82, 7.34, 15.63], [3.35, 5.87, 15.65], [2.52, 4.41, 16.92], [2.51, 7.33, 16.91], [5.04, 5.87, 16.92], [4.2, 7.32, 18.19], [1.68, 5.86, 18.19], [4.21, 4.41, 18.19], [2.14, 2.14, 0.65], [3.39, -0.02, 0.66], [0.83, -0.04, 0.65], [-0.39, 2.19, 0.65], [3.41, 1.4, 2.72], [2.14, 3.58, 2.71], [-0.38, 3.59, 2.71], [0.88, 1.39, 2.71], [-0.36, 0.62, 4.77], [-1.62, 2.82, 4.76], [0.9, 2.82, 4.77], [2.16, 0.63, 4.79], [0.93, -0.14, 6.87], [-0.33, 2.04, 6.82], [2.18, 2.06, 6.85], [3.45, -0.14, 6.83], [-0.27, 3.46, 8.84], [0.96, 1.27, 8.95], [3.43, 1.29, 8.89], [2.23, 3.49, 8.92], [1.18, 2.67, 11.07], [2.23, 0.41, 11.01], [-0.38, 6.52, 0.65], [0.86, 4.36, 0.65], [-1.7, 4.34, 0.65], [-2.92, 6.57, 0.66], [0.89, 5.78, 2.71], [-0.39, 7.96, 2.72], [-2.91, 7.96, 2.72], [-1.64, 5.77, 2.7], [-2.89, 5.0, 4.76], [-4.16, 7.19, 4.78], [-1.63, 7.19, 4.77], [-0.36, 5.01, 4.76], [-1.59, 4.24, 6.81], [-2.87, 6.41, 6.83], [-0.33, 6.43, 6.83], [0.94, 4.25, 6.83], [-2.83, 7.81, 8.91], [-1.56, 5.67, 8.87], [0.92, 5.69, 8.89], [-0.3, 7.87, 8.94], [-1.43, 7.03, 11.01], [-0.26, 4.82, 10.99], [-2.86, 5.02, 10.89], [-4.07, 7.09, 11.05], [4.67, 6.52, 0.64], [5.92, 4.35, 0.65], [3.36, 4.34, 0.65], [2.13, 6.58, 0.66], [5.94, 5.77, 2.71], [4.67, 7.96, 2.7], [2.14, 7.97, 2.72], [3.41, 5.77, 2.7], [2.17, 5.01, 4.77], [0.9, 7.2, 4.78], [3.43, 7.19, 4.76], [4.7, 5.0, 4.77], [3.47, 4.23, 6.83], [2.2, 6.43, 6.83], [4.72, 6.43, 6.81], [5.99, 4.22, 6.83], [2.22, 7.82, 8.92], [3.49, 5.65, 8.87], [5.99, 5.61, 8.82], [4.74, 7.88, 8.86], [3.59, 7.08, 11.0], [4.75, 4.72, 11.04], [2.21, 5.03, 10.9], [0.98, 7.11, 11.05], [-1.41, 2.5, 11.04]], "top_of_the_easiest_route_A": [[-1.7, 2.94, 19.38], [0.83, 1.48, 19.42], [3.36, 0.02, 19.42], [2.54, 1.51, 20.56], [-2.52, 4.37, 20.56], [-0.04, 2.94, 20.56], [-4.22, 7.32, 19.38], [-1.7, 5.86, 19.42], [0.83, 4.4, 19.42], [0.01, 5.89, 20.56], [-5.05, 8.75, 20.56], [-2.57, 7.32, 20.56], [0.83, 7.32, 19.38], [3.36, 5.86, 19.42], [5.89, 4.4, 19.42], [5.06, 5.89, 20.56], [0.01, 8.75, 20.56], [2.49, 7.32, 20.56], [0.97, 2.94, 22.84], [2.03, 0.63, 22.84], [4.56, 0.86, 22.84], [-1.7, 2.94, 22.77], [-1.56, 7.32, 22.84], [-0.5, 5.01, 22.84], [2.03, 5.24, 22.84], [-4.22, 7.32, 22.77], [3.5, 7.32, 22.84], [4.56, 5.01, 22.84], [7.08, 5.24, 22.84], [0.83, 7.32, 22.77], [2.55, 1.47, 13.21], [-2.52, 4.37, 13.27], [-0.07, 2.94, 13.34], [-0.85, 1.46, 14.45], [1.7, 0.02, 14.43], [1.68, 2.92, 14.41], [3.37, 0.01, 15.63], [-1.7, 2.93, 15.67], [0.85, 1.47, 15.65], [-0.01, 0.01, 16.92], [-0.01, 2.93, 16.92], [2.53, 1.48, 16.91], [1.68, 2.94, 18.18], [-0.85, 1.47, 18.19], [1.68, 0.02, 18.18], [0.02, 5.86, 13.32], [-5.05, 8.75, 13.23], [-2.49, 7.31, 13.15], [-3.36, 5.86, 14.39], [-0.86, 4.41, 14.46], [-0.84, 7.31, 14.43], [0.85, 4.39, 15.66], [-4.21, 7.31, 15.61], [-1.69, 5.86, 15.64], [-2.54, 4.4, 16.92], [-2.54, 7.31, 16.91], [-0.0, 5.86, 16.92], [-0.86, 7.32, 18.19], [-3.38, 5.85, 18.18], [-0.85, 4.4, 18.19], [5.06, 5.85, 13.28], [0.02, 8.76, 13.29], [2.48, 7.3, 13.25], [1.69, 5.84, 14.44], [4.22, 4.37, 14.39], [4.19, 7.31, 14.41], [5.89, 4.39, 15.64], [0.85, 7.31, 15.66], [3.37, 5.85, 15.64], [2.53, 4.39, 16.91], [2.53, 7.31, 16.91], [5.05, 5.85, 16.92], [4.2, 7.32, 18.19], [1.68, 5.85, 18.19], [4.21, 4.4, 18.18], [2.11, 2.21, 0.65], [3.35, 0.04, 0.66], [0.79, 0.03, 0.65], [-0.43, 2.26, 0.65], [3.35, 1.52, 2.72], [2.08, 3.7, 2.72], [-0.45, 3.71, 2.71], [0.81, 1.52, 2.7], [-0.46, 0.81, 4.76], [-1.72, 3.0, 4.77], [0.81, 2.99, 4.76], [2.07, 0.81, 4.77], [0.8, 0.08, 6.8], [-0.48, 2.28, 6.81], [2.06, 2.28, 6.84], [3.32, 0.1, 6.85], [-0.48, 3.73, 8.86], [0.76, 1.48, 8.82], [3.29, 1.56, 8.95], [2.12, 3.82, 8.9], [1.5, 0.22, 11.05], [-1.09, 0.54, 11.04], [-1.81, 2.85, 11.08], [-0.42, 6.58, 0.66], [0.83, 4.42, 0.66], [-1.74, 4.41, 0.65], [-2.96, 6.64, 0.66], [0.82, 5.89, 2.71], [-0.46, 8.08, 2.72], [-2.98, 8.09, 2.72], [-1.72, 5.89, 2.72], [-2.99, 5.19, 4.8], [-4.24, 7.37, 4.8], [-1.73, 7.37, 4.79], [-0.45, 5.18, 4.78], [-1.72, 4.49, 6.85], [-2.99, 6.66, 6.91], [-0.48, 6.66, 6.85], [0.81, 4.46, 6.84], [-2.96, 8.15, 8.97], [-1.73, 5.98, 9.02], [0.73, 5.95, 8.9], [-0.47, 8.16, 8.88], [-0.66, 4.89, 11.07], [-3.05, 5.31, 11.01], [-4.07, 7.41, 11.05], [4.64, 6.59, 0.65], [5.88, 4.42, 0.66], [3.32, 4.41, 0.65], [2.1, 6.64, 0.65], [5.87, 5.9, 2.71], [4.6, 8.09, 2.72], [2.07, 8.09, 2.71], [3.34, 5.9, 2.71], [2.08, 5.18, 4.77], [0.8, 7.36, 4.77], [3.33, 7.38, 4.77], [4.6, 5.19, 4.78], [3.34, 4.47, 6.85], [2.05, 6.64, 6.81], [4.58, 6.68, 6.82], [5.85, 4.48, 6.84], [2.05, 8.09, 8.86], [3.28, 5.99, 8.88], [5.78, 5.95, 8.88], [4.63, 8.18, 8.9], [3.43, 7.56, 10.94], [4.15, 5.26, 11.01], [1.78, 5.66, 11.07], [-0.11, 7.17, 11.08], [1.0, 2.8, 10.98]]}, "notes_on_the_results": {"doubts": ["For Sb in place of Cu, with one Cu vacancy, at the interface: in this narrow cell it can travel through its periodic image, by a closed row of displaced atoms or by leaving a part of itself behind, which is no lone defect's route. Such forms, and the hops whose proposed paths do so, were set aside. "]}, "run_times": ["search for forms and paths on the learned potential PET-MAD, 23 runs (107 to 147 atoms): 2 to 4,158 s each on 8 vCPUs (AMD EPYC, Intel Xeon).", "search for forms and paths on the learned potential PET-MAD, 3 runs (146 to 148 atoms): 452 to 3,192 s each on 16 vCPUs (AMD EPYC, Intel Xeon).", "force constants on the learned potential PET-MAD, from which DFT's optimiser starts, 14 runs (146 to 147 atoms): 44 to 406 s each on 8 vCPUs (AMD EPYC, Intel Xeon).", "r²SCAN relaxations of forms, paths and saddles in the DFT code, 19 runs (146 to 147 atoms): 14 to 165 s each on one H100.", "r²SCAN single point, with a search for lower electronic states, in the DFT code, 19 runs (107 to 147 atoms): 36 to 63 s each on one H100.", "PBEsol stresses of the perfect crystal, for its lattice, in the DFT code (1 atoms): 4 s on 16 vCPUs (AMD EPYC).", "PBEsol single point, with a search for lower electronic states, in the DFT code, 8 runs (107 to 147 atoms): 22 to 36 s each on one H100.", "RPBE stresses of the perfect crystal, for its lattice, in the DFT code (1 atoms): 5 s on 16 vCPUs (AMD EPYC).", "RPBE single point, with a search for lower electronic states, in the DFT code, 8 runs (107 to 147 atoms): 24 to 35 s each on one H100.", "r²SCAN single point, with a search for lower electronic states, in the DFT code (147 atoms): 46 s on one H200.", "PBEsol single point, with a search for lower electronic states, in the DFT code (147 atoms): 26 s on one H200.", "RPBE single point, with a search for lower electronic states, in the DFT code (147 atoms): 28 s on one H200.", "r²SCAN relaxations of forms, paths and saddles in the DFT code, 5 runs (107 to 108 atoms): 266 to 472 s each on 8 vCPUs (AMD EPYC 9755)."]}